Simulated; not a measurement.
{"formula": "Sc2Zn2Al", "space_group": "Immm", "property": "relaxed structure and formation energy", "method": {"name": "r²SCAN", "program": "dft", "known_error": "On alloys and other crystals with few anions or none in our tests, it missed measured formation enthalpies by 0.05 eV per atom and volumes by 1.5% on average. Its competing phases and elements may have used any of our builds. Put on one zero, their energies agreed within 0.13 meV per atom in nine of ten, but about one magnetic run in fifty ended in another state."}, "notes": ["A learned potential took the relaxation's first steps, and DFT finished it. No distortion of lower symmetry was looked for, except any that an order of spins or orbitals brings, so the crystal may be unstable against one.", "In our tests the cohesive energies of 22 transition metals missed by 0.4 eV per atom on average, and a compound carries its elements' errors in proportion.", "The states at the Fermi level are averaged over about 0.1 eV.", "The formation energy is relative to hcp Sc (ferromagnetic in r²SCAN, unlike the real metal; the moments lower that metal by about 40 meV per Sc atom), hcp Zn and fcc Al.", "Our list of phases has no other structure of this formula, so none was compared."], "values": {"formation_energy_eV_per_atom": -0.375, "energy_above_hull_meV_per_atom": 82, "cohesive_energy_eV_per_atom": 3.29, "band_gap_eV": 0.0, "states_at_fermi_level_per_eV_per_atom": 0.78, "unenhanced_sommerfeld_coefficient_mJ_per_K2_per_mol_of_atoms": 1.84, "density_g_per_cm3": 4.44, "volume_Å3_per_atom": 18.51, "magnetic_order": "antiferromagnetic", "kind_of_order_is_decided_in_this_method": false, "net_moment_μB_per_formula_unit": 0.0, "dimensions_of_bonding": 3, "is_polar": false, "nearest_neighbours_Å": {"Zn–Zn": 2.43, "Zn–Al": 2.52, "Sc–Zn": 2.91}, "neighbours": {"Sc": "6 Zn (2 at 2.91 and 4 at 2.93 Å), 4 Al (2 at 3.17 and 2 at 3.24 Å) and 5 Sc (1 at 3.41 and 4 at 3.47 Å)", "Zn": "2 Zn at 2.43 and 2.92 Å, 2 Al at 2.52 Å and 6 Sc (2 at 2.91 and 4 at 2.93 Å)", "Al": "4 Zn at 2.52 Å and 8 Sc (4 at 3.17 and 4 at 3.24 Å) [icosahedron]"}, "lowest_mixture_of_other_formulas": [{"formula": "ScZnAl", "space_group": "P6_3mc", "share_of_atoms": 0.6, "formation_energy_eV_per_atom": -0.489, "structure_is_from": "our own calculations"}, {"formula": "ScZn", "space_group": "Pm-3m", "share_of_atoms": 0.4, "formation_energy_eV_per_atom": -0.407, "structure_is_from": "the Materials Project"}], "energy_above_that_mixture_meV_per_atom": 82}, "structure": {"cell": {"a": 4.099, "b": 5.35, "c": 8.44}, "sites": [["Sc", "4i", 0, 0, 0.2977], ["Zn", "4g", 0, 0.2725, 0], ["Al", "2b", 0, 0.5, 0.5]], "relaxed_in": "r²SCAN", "before_relaxation": {"source": "a calculated one from the Alexandria database", "space_group": "Immm", "cell": {"a": 4.127, "b": 5.422, "c": 8.422}, "sites": [["Sc", "4i", 0, 0, 0.2984], ["Zn", "4g", 0, 0.2724, 0], ["Al", "2b", 0, 0.5, 0.5]]}}, "notes_on_the_results": {"notes": ["The hull is built from a list of measured and predicted phases of these elements, in the same method. Most of those were relaxed by a learned potential and then loosely by DFT, which in a few left the potential's cell as it was. Unlike the crystal, the competing phases and elements weren't searched for opposed orders of spins that no one atom holds, which could lower some of them.", "The magnetic order is undecided, since the lowest states are too close to rank with confidence. Each spin is spread over several atoms or lies between them. The spin density's absolute value adds up to 0.44 μB per formula unit, and the moments within atomic spheres, without their signs, to 0.22. The state that counts as parallel spins has a net moment of 0.58 μB per formula unit. DFT often gives a metal weak moments that the real one lacks, so this one's may not be real."]}, "run_times": {"relaxation_and_ground_state": ["The learned potential PET-MAD, first guess at the structure, which DFT may not use (5 atoms): 13 s on 4 vCPUs (AMD EPYC).", "r²SCAN single point, 10 runs: from 6 s (5 atoms, 432 k-points, light settings) to 35 s (5 atoms, 960 k-points, spin-polarised) on 4 vCPUs (Intel Xeon), summing to 2.9 min.", "r²SCAN single point, 6 runs (10 atoms, spin-polarised, light settings): from 7 s to 12 s (both of those: 240 k-points) on 16 vCPUs (Intel Xeon), summing to 53 s.", "r²SCAN relaxation, 3 runs (5 atoms): from 8 s (960 k-points, 5 steps) to 16 s (960 k-points, spin-polarised, 4 steps) on 16 vCPUs (Intel Xeon), summing to 36 s.", "r²SCAN single point, 14 runs (spin-polarised): from 15 s (5 atoms, 240 k-points, light settings) to 4.2 min (10 atoms, 1,200 k-points) on 4 vCPUs (Intel Xeon), summing to 16 min.", "r²SCAN relaxation (10 atoms, 480 k-points, spin-polarised, 4 steps): 1.7 min on 16 vCPUs (Intel Xeon).", "r²SCAN single point with band energies (10 atoms, 480 k-points, bands at 320 k-points, spin-polarised): 2.4 min on 4 vCPUs (Intel Xeon).", "Together these used 2.3 vCPU-hours."]}}